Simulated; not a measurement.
{"formula": "CaZnGe2O6", "space_group": "C2/c", "property": "spin–orbit splittings at the band edges", "method": {"name": "r²SCAN with spin–orbit coupling", "program": "dft", "known_error": "In our tests on 11 semiconductors with no atom heavier than tellurium, r²SCAN's split-off energies were typically 5% under the measured ones (in Carrier and Wei, arXiv:cond-mat/0403409), while its gaps are usually too narrow, and its spin splittings have had only one test against measurement (Sakano et al., arXiv:1205.3005)."}, "notes": ["The bands, and so the gap, were made self-consistent with spin–orbit coupling, with no atom moved.", "The crystal has an inversion, which with time reversal keeps every level twofold, so no band's spins are split.", "Coordinates of k are in the reciprocal axes of the conventional cell.", "The remaining notes are on the crystal's structure and ground state.", "The gap in r²SCAN is typically 20 to 30% too narrow, by our tests."], "values": {"r²SCAN_gap_without_the_coupling_eV": 3.29, "r²SCAN_gap_with_the_coupling_eV": 3.29, "valence_top_at": "near k = (0, 0.75, 0)", "conduction_bottom_at": "Γ", "valence_spin_splitting_meV": 0, "valence_spin_splitting_coefficient_α_eV_Å": 0, "conduction_spin_splitting_meV": 0, "conduction_spin_splitting_coefficient_α_eV_Å": 0}, "structure": {"cell": {"a": 10.172, "b": 8.956, "c": 5.434, "beta": 105.24}, "sites": [["Ca", "4e", 0, 0.1957, 0.25], ["Zn", "4e", 0, 0.5915, 0.25], ["Ge", "8f", 0.2157, 0.0985, 0.7734], ["O", "8f", 0.1085, 0.4076, 0.1342], ["O", "8f", 0.1371, 0.2629, 0.6562], ["O", "8f", 0.1413, 0.0297, 0.0158]], "relaxed_in": "r²SCAN", "starting_structure": "a measured one from the Crystallography Open Database"}, "ground_state": {"method": "r²SCAN", "program": "dft", "energy_above_hull_meV_per_atom": 10, "magnetic_order": "none"}, "notes_on_the_results": {"notes": ["Without the coupling, neither edge is a threefold level that lies clear of the other bands, so no split-off energy is given."]}, "run_times": {"this_property": ["r²SCAN+SOC single point with band energies (20 atoms, 45 k-points, with a search for the band edges): 4.0 min on 16 vCPUs (AMD EPYC)."]}}